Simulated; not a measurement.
{"formula": "Ag3PO4", "space_group": "I-42m", "property": "lattice thermal conductivity", "of": {"temperature_K": 300}, "method": {"name": "harmonic phonons by finite displacements in r²SCAN", "program": "Our DFT code for the forces and phonopy 4.13 for the interpolation, with our own scripts for the force constants and sums", "known_error": "In our tests of r²SCAN, 11 of 136 crystals with a measured structure had an imaginary mode, and in 7 crystals whose lowest mode was at 20i to 73i cm⁻¹, VASP's lay within 9 cm⁻¹ of it."}, "notes": ["Wavevectors q are in the reciprocal axes of the conventional cell.", "The remaining notes are on the crystal's structure and ground state.", "r²SCAN puts Cu's and Ag's filled d levels too high, so such a compound's gap is typically 0.8 to 1.5 eV too narrow, and can close."], "caution": "Some of these results are doubtful; see the notes after them.", "values": {"conductivity_W_per_m_K": null}, "structure": {"cell": {"a": 4.874, "c": 9.634}, "sites": [["Ag", "2a", 0, 0, 0], ["Ag", "4d", 0, 0.5, 0.25], ["P", "2b", 0, 0, 0.5], ["O", "8i", 0.1831, 0.1831, 0.4074]], "relaxed_in": "r²SCAN", "starting_structure": "a calculated one from the Open Quantum Materials Database"}, "ground_state": {"method": "r²SCAN", "program": "our DFT code", "energy_above_hull_meV_per_atom": 35, "magnetic_order": "none"}, "notes_on_the_results": {"notes": ["No conductivity was calculated, since the Boltzmann equation needs every phonon to be real.", "There are imaginary modes at 4 of the 4 wavevectors that were calculated. The lowest calculated mode is 39i cm⁻¹ at q = (1/2, 1/2, 0). It has 94% of its kinetic energy on Ag. Ag moves furthest. So the crystal would distort at 0 K, unless zero-point motion prevents it. Heat can make such a structure stable, which harmonic phonons can't show.", "The remaining notes are on the crystal's structure and ground state.", "The crystal lies 35 meV per atom above another structure of this formula, one built by analogy with a form of Ag₃VO₄, in space group C2/c.", "Another structure of this formula, a measured one (COD 1007043) in space group P-43n, lies 23 meV per atom below the crystal."]}, "run_times": {"this_property": ["Our DFT code, r²SCAN single point (8 atoms, 576 k-points): 21 s on 4 vCPUs (AMD EPYC).", "Our DFT code, r²SCAN single point, 34 runs: from 12 s (8 atoms, 576 k-points) to 35 s (16 atoms, 288 k-points) on 16 vCPUs, summing to 14 min.", "Our DFT code, r²SCAN DFPT permittivity and Born charges with their ground state (8 atoms, 200 k-points, further k-points of its own for the field's response): 17 s on 16 vCPUs (AMD EPYC).", "phonopy, phonon spectrum and thermal properties from given force constants (8 atoms): 3 s on 4 vCPUs (AMD EPYC).", "phonopy, phonon density of states from given force constants (8 atoms): 3 s on 4 vCPUs (AMD EPYC).", "Together these used 3.8 vCPU-hours."]}}